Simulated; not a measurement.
{"material": "amorphous SiO₂/largely crystalline HfO₂ with an oxide layer of 50% W and 50% Zr, at 10.9×10¹⁴ cations/cm²", "family": "thinner and thicker dipole layers between amorphous silica and largely crystalline hafnia", "design": {"dopant": "Zr", "codopant": "W", "share": 50, "cations": 12}, "added_cations_1e14_per_cm2": {"W": 5.44, "Zr": 5.44}, "method": "Learned potentials made this structure. NEP89 quenched the two films, and PET-MAD relaxed them, and then, with every mass set to 25 u, melted the middle of the stack at 5000 K, held it at 3200 K for 4.5 ps, cooled it to 1400 K in 9 ps and then to 100 K, and relaxed it. r²SCAN at 500 eV (PAW, Γ point, dipole correction) then relaxed it for up to 12 steps, towards 0.12 eV/Å. Atoms tagged 0 stayed where the potentials put them, and those tagged 2 moved as one body. The undoped stacks' and crystalline oxides' values were calculated beforehand in the DFT code, with the same PAW files. A threshold shift is the vacuum step of a blank, which is the same stack with a layer of HfO₂, less this stack's. The blank's layer has as many cations as this one. What HSE06 adds to the blank is taken from a blank with eight. No cell was tested for whether bonds still join the silica to the hafnia.", "check_against_measurements": "At this dose the method failed its check. With La, Al and Y, mean shifts from the blank were 0.37 V off, where predicting no shift gives 0.29, though the three came out in the measured order. From the stack with no layer, which wasn't the check's zero, they were 0.20 V off. The measured values were interpolated or scaled from other doses, and the other elements and quantities are unchecked at this one. No measured shift was compared for W. No measured shift was compared for Zr.", "limits": "There is no silicon channel, gate metal or fixed charge, and the layer was put at the interface by hand. The potentials have no explicit long-range electrostatics. PET-MAD's energies favour large dipoles more than r²SCAN's do, so it probably exaggerates differences between layers. The slab's free faces can set its gap. The melt's height is fixed by an assumed volume for each oxide, which the added thickness mostly repeats.", "note": "This is one small glass. Its step scatters from glass to glass by 0.6 to 1.2 V, depending on the layer, so only the mean of many is a prediction. A state's shares are as the DFT code divides it among the atoms, and another division would give other shares.", "zero_of_the_shifts": "The blank only adds HfO₂ to HfO₂, which should shift nothing, yet its vacuum step lies 0.41 ± 0.05 V from that of the stack with no layer, for an unknown cause. So the zero of these shifts is unsure by about that much, and those from the blank were mostly more negative than the measured ones. This layer's mean shift is negative from the blank and positive from the stack with no layer, so the calculation doesn't show which way it moves a threshold.", "threshold_shift_of_all_cells_V": {"mean": -0.16, "standard_error": 0.068, "cells": 128, "mean_from_the_stack_with_no_layer": 0.25}, "r2SCAN": {"vacuum_step_hafnia_less_silica_eV": -1.484, "slab_gap_eV": 3.222, "highest_filled_state_shares": {"O": 0.95, "Si": 0.0, "Hf": 0.05, "W": 0.0, "Zr": 0.0}, "lowest_empty_state_shares": {"O": 0.36, "Si": 0.0, "Hf": 0.01, "W": 0.59, "Zr": 0.04}, "threshold_shift_V": -0.463, "largest_force_left_eV_per_angstrom": 0.118, "dopants": {"W": {"effective_coordination_number": 4.62, "oxygen_bond_angstrom": 1.834, "share_of_its_oxygens_on_Si": 0.19, "share_of_its_oxygens_on_Hf": 0.19}, "Zr": {"effective_coordination_number": 4.66, "oxygen_bond_angstrom": 2.032, "share_of_its_oxygens_on_Si": 0.23, "share_of_its_oxygens_on_Hf": 0.27}}, "Si_O_Si_bridges": 43, "oxygens_on_one_Si": 10, "O_O_bonds": 0}, "structure_from_the_learned_potentials": {"cell_angstrom": [10.5, 10.5, 32.0], "elements": "O O O O O Si O Si O O O O Si O Si O Si O Si O O O O Si O Si Si Si O Si O O O Si O Si Si O Si Si O O Si O O Si O Si O O O O O O O Si Si O O O O Si O O O O O O Si O O Si O O O O Hf O Hf Hf Hf Hf O O O O O O O Hf O O O O O O Hf O Hf Hf O O O O O O Hf O O O O Hf O Hf O O O Hf O Hf O O O O Hf O O O O O Hf Hf Hf O O Hf Hf O O Hf O Hf Hf Hf O O W O W Zr O O O O O O O O Zr Zr O O O W O O O O O O O W Zr O O O O O W Zr O W O O Zr O", "tags": "111010001010100110011111111010010001111111010010001100111010000001000010112111222221212221211121221211112122112121212222221122122212111112112112111111111111111111111111111111111111111111", "positions_angstrom": [[2.813, 0.527, 12.606], [2.243, 7.64, 9.965], [8.033, 8.143, 11.568], [7.817, 4.798, 8.205], [2.706, 3.12, 11.987], [1.522, 1.25, 6.454], [5.402, 3.393, 7.948], [4.64, 0.647, 6.586], [5.9, 5.744, 14.762], [2.52, 8.545, 5.634], [4.01, 4.483, 10.024], [1.077, 5.396, 6.935], [4.871, 10.34, 9.56], [9.558, 6.74, 8.166], [8.636, 4.002, 7.049], [9.457, 0.796, 8.804], [1.884, 7.265, 11.495], [3.071, 0.876, 6.34], [10.462, 2.067, 8.808], [2.878, 8.204, 12.379], [0.337, 7.543, 11.922], [5.366, 7.134, 12.536], [1.748, 9.157, 15.055], [3.407, 4.502, 11.558], [5.188, 0.884, 10.805], [9.556, 8.57, 12.109], [4.24, 8.047, 13.214], [1.106, 8.886, 6.352], [7.494, 2.865, 20.923], [4.436, 5.568, 5.953], [0.708, 10.421, 5.892], [0.051, 2.572, 10.334], [4.964, 9.688, 5.952], [10.241, 6.297, 6.747], [1.336, 2.779, 5.849], [7.177, 8.28, 10.159], [5.798, 5.673, 13.158], [7.933, 9.46, 9.35], [0.172, 5.141, 14.468], [8.941, 10.477, 10.053], [2.305, 5.709, 11.687], [9.193, 5.359, 10.578], [2.011, 4.146, 6.481], [10.012, 9.698, 11.0], [1.316, 8.785, 7.978], [4.153, 4.334, 8.433], [0.027, 1.475, 12.712], [5.995, 3.208, 6.424], [0.04, 7.7, 5.969], [4.352, 5.691, 7.574], [5.01, 9.527, 13.264], [7.586, 4.887, 17.544], [7.597, 3.036, 6.318], [9.241, 5.176, 6.08], [3.263, 10.051, 9.67], [9.563, 2.118, 11.607], [8.704, 4.972, 12.112], [9.753, 3.099, 7.79], [7.336, 6.847, 9.473], [5.626, 4.54, 5.559], [3.855, 8.33, 7.873], [4.02, 8.399, 6.243], [4.667, 7.1, 5.507], [5.421, 1.825, 5.82], [1.115, 1.322, 7.999], [5.654, 8.958, 10.039], [2.792, 3.655, 7.834], [5.012, 0.698, 8.17], [2.661, 8.774, 8.896], [3.067, 4.83, 5.439], [4.638, 4.688, 12.595], [8.626, 5.834, 9.135], [5.768, 0.379, 22.836], [2.244, 3.079, 22.697], [2.232, 2.067, 26.56], [2.001, 1.687, 19.099], [3.96, 9.48, 22.381], [5.771, 8.337, 22.74], [7.482, 8.465, 26.132], [2.231, 5.878, 25.037], [0.482, 8.466, 26.135], [0.482, 3.214, 26.135], [7.482, 6.992, 24.744], [4.003, 0.407, 20.962], [0.481, 9.716, 24.55], [9.074, 7.082, 18.772], [0.483, 1.743, 24.745], [5.733, 7.32, 26.559], [0.482, 4.466, 24.552], [5.747, 6.885, 21.318], [9.23, 9.759, 26.506], [4.133, 8.045, 20.885], [2.269, 0.303, 22.899], [6.016, 10.334, 18.575], [9.231, 2.067, 26.558], [7.529, 0.358, 20.851], [3.983, 8.465, 26.136], [7.481, 1.742, 24.744], [5.777, 1.708, 21.148], [5.731, 5.878, 25.037], [5.673, 5.62, 22.898], [0.466, 5.953, 21.044], [5.722, 3.098, 22.649], [4.735, 5.28, 17.548], [2.232, 7.318, 26.561], [9.668, 2.065, 19.134], [5.731, 0.629, 25.034], [9.232, 7.318, 26.56], [3.746, 2.493, 17.375], [3.764, 0.085, 17.213], [3.98, 4.464, 24.554], [0.358, 9.537, 22.375], [7.481, 9.716, 24.549], [2.414, 6.845, 20.902], [3.98, 9.715, 24.551], [0.497, 0.561, 21.082], [2.229, 9.76, 26.509], [2.231, 0.63, 25.035], [0.482, 6.993, 24.746], [9.232, 0.63, 25.034], [5.732, 2.069, 26.559], [5.731, 4.51, 26.511], [9.147, 8.283, 22.686], [9.338, 3.13, 22.588], [7.482, 3.214, 26.135], [3.982, 1.742, 24.746], [9.161, 0.37, 22.876], [3.981, 6.991, 24.748], [7.48, 4.465, 24.552], [2.229, 4.509, 26.512], [7.533, 4.225, 22.431], [9.232, 5.879, 25.036], [7.464, 9.544, 22.44], [2.146, 4.355, 19.032], [3.975, 2.92, 20.818], [2.288, 1.616, 21.237], [3.969, 4.22, 22.442], [9.231, 4.508, 26.508], [2.347, 5.626, 22.801], [9.195, 1.692, 21.135], [5.732, 9.76, 26.508], [0.537, 4.396, 22.438], [9.158, 6.92, 21.154], [3.982, 3.214, 26.136], [5.055, 1.876, 13.59], [8.382, 1.118, 11.093], [2.198, 1.122, 17.13], [2.129, 1.331, 15.346], [0.584, 3.2, 18.821], [4.09, 4.027, 18.82], [9.265, 8.939, 13.664], [0.566, 7.411, 16.863], [10.122, 4.706, 18.492], [1.085, 10.267, 17.546], [3.845, 7.458, 14.658], [9.63, 5.578, 13.299], [9.229, 5.615, 22.881], [8.812, 3.378, 12.216], [8.255, 8.813, 15.451], [5.242, 6.876, 16.345], [6.388, 8.577, 15.594], [1.8, 7.717, 19.275], [6.304, 1.421, 16.299], [2.02, 7.616, 15.722], [0.922, 3.782, 14.146], [0.646, 3.112, 20.802], [8.787, 9.375, 17.382], [7.182, 5.347, 12.395], [8.464, 6.963, 16.02], [6.227, 7.494, 18.112], [0.961, 2.665, 17.113], [9.01, 5.764, 17.31], [0.258, 8.607, 18.534], [9.939, 4.91, 15.904], [10.11, 8.703, 20.472], [3.332, 7.559, 16.97], [1.333, 6.285, 14.59], [2.037, 8.359, 22.218], [5.275, 1.211, 17.636], [1.692, 2.159, 13.44], [4.153, 5.502, 20.711], [4.553, 0.639, 12.542], [7.335, 8.188, 20.733], [7.468, 5.676, 20.986], [7.354, 8.842, 18.757], [5.66, 2.414, 19.012]]}, "structure_after_r2SCAN": {"cell_angstrom": [10.5, 10.5, 32.0], "elements": "O O O O O Si O Si O O O O Si O Si O Si O Si O O O O Si O Si Si Si O Si O O O Si O Si Si O Si Si O O Si O O Si O Si O O O O O O O Si Si O O O O Si O O O O O O Si O O Si O O O O Hf O Hf Hf Hf Hf O O O O O O O Hf O O O O O O Hf O Hf Hf O O O O O O Hf O O O O Hf O Hf O O O Hf O Hf O O O O Hf O O O O O Hf Hf Hf O O Hf Hf O O Hf O Hf Hf Hf O O W O W Zr O O O O O O O O Zr Zr O O O W O O O O O O O W Zr O O O O O W Zr O W O O Zr O", "tags": "111010001010100110011111111010010001111111010010001100111010000001000010112111222221212221211121221211112122112121212222221122122212111112112112111111111111111111111111111111111111111111", "positions_angstrom": [[2.811, 0.587, 12.527], [2.29, 7.578, 9.9], [8.135, 8.212, 11.535], [7.817, 4.798, 8.205], [2.878, 3.141, 11.914], [1.522, 1.25, 6.454], [5.402, 3.393, 7.948], [4.64, 0.647, 6.586], [6.144, 6.013, 14.624], [2.52, 8.545, 5.634], [4.085, 4.549, 10.015], [1.077, 5.396, 6.935], [4.878, 10.351, 9.554], [9.558, 6.74, 8.166], [8.636, 4.002, 7.049], [9.391, 0.859, 8.761], [1.962, 7.275, 11.441], [3.071, 0.876, 6.34], [10.462, 2.067, 8.808], [2.978, 8.259, 12.246], [0.426, 7.594, 11.844], [5.498, 7.24, 12.334], [1.997, 9.385, 14.906], [3.514, 4.572, 11.55], [5.196, 0.955, 10.745], [9.68, 8.648, 11.988], [4.37, 8.142, 13.027], [1.106, 8.886, 6.352], [7.808, 3.28, 20.655], [4.436, 5.568, 5.953], [0.708, 10.421, 5.892], [0.075, 2.539, 10.341], [4.964, 9.688, 5.952], [10.241, 6.297, 6.747], [1.336, 2.779, 5.849], [7.204, 8.301, 10.165], [5.932, 5.812, 13.047], [7.942, 9.462, 9.311], [0.346, 5.35, 14.304], [8.944, 10.495, 9.998], [2.365, 5.726, 11.688], [9.282, 5.344, 10.522], [2.011, 4.146, 6.481], [10.111, 9.726, 10.83], [1.316, 8.785, 7.978], [4.153, 4.334, 8.433], [0.061, 1.515, 12.75], [5.995, 3.208, 6.424], [0.04, 7.7, 5.969], [4.352, 5.691, 7.574], [5.077, 9.635, 13.12], [7.837, 5.258, 17.409], [7.597, 3.036, 6.318], [9.241, 5.176, 6.08], [3.273, 10.038, 9.686], [9.59, 2.109, 11.622], [8.789, 4.992, 12.053], [9.753, 3.099, 7.79], [7.352, 6.848, 9.512], [5.626, 4.54, 5.559], [3.855, 8.33, 7.873], [4.02, 8.399, 6.243], [4.667, 7.1, 5.507], [5.421, 1.825, 5.82], [1.115, 1.322, 7.999], [5.681, 8.991, 10.055], [2.792, 3.655, 7.834], [5.012, 0.698, 8.17], [2.661, 8.774, 8.896], [3.067, 4.83, 5.439], [4.721, 4.822, 12.602], [8.626, 5.834, 9.135], [6.098, 0.799, 22.562], [2.572, 3.503, 22.452], [2.558, 2.493, 26.281], [2.36, 2.091, 18.866], [4.276, 9.891, 22.108], [6.085, 8.752, 22.458], [7.807, 8.891, 25.854], [2.556, 6.305, 24.759], [0.807, 8.892, 25.857], [0.807, 3.64, 25.856], [7.807, 7.418, 24.466], [4.324, 0.821, 20.7], [0.806, 10.142, 24.272], [9.336, 7.472, 18.574], [0.808, 2.169, 24.466], [6.058, 7.746, 26.28], [0.808, 4.892, 24.274], [6.059, 7.297, 21.025], [9.555, 10.185, 26.228], [4.443, 8.464, 20.622], [2.592, 0.718, 22.63], [6.3, 10.689, 18.335], [9.556, 2.493, 26.28], [7.843, 0.766, 20.573], [4.308, 8.891, 25.857], [7.806, 2.168, 24.466], [6.1, 2.118, 20.898], [6.056, 6.304, 24.758], [5.985, 6.046, 22.614], [0.786, 6.378, 20.782], [6.044, 3.516, 22.385], [5.068, 5.606, 17.349], [2.556, 7.744, 26.282], [10.009, 2.468, 18.877], [6.056, 1.055, 24.756], [9.557, 7.744, 26.282], [4.082, 2.846, 17.086], [4.058, 0.424, 17.018], [4.305, 4.89, 24.275], [0.674, 9.955, 22.11], [7.806, 10.142, 24.27], [2.74, 7.267, 20.628], [4.305, 10.141, 24.273], [0.821, 0.988, 20.823], [2.554, 10.186, 26.23], [2.556, 1.056, 24.757], [0.807, 7.419, 24.467], [9.557, 1.056, 24.755], [6.057, 2.495, 26.281], [6.056, 4.936, 26.232], [9.474, 8.697, 22.443], [9.671, 3.551, 22.292], [7.807, 3.64, 25.857], [4.307, 2.168, 24.467], [9.477, 0.792, 22.594], [4.306, 7.417, 24.47], [7.804, 4.892, 24.273], [2.554, 4.935, 26.233], [7.858, 4.637, 22.157], [9.557, 6.305, 24.758], [7.783, 9.953, 22.175], [2.452, 4.779, 18.732], [4.297, 3.334, 20.566], [2.605, 2.034, 21.002], [4.297, 4.649, 22.178], [9.556, 4.934, 26.23], [2.675, 6.056, 22.518], [9.503, 2.096, 20.865], [6.057, 10.186, 26.23], [0.862, 4.818, 22.164], [9.474, 7.329, 20.91], [4.307, 3.64, 25.858], [5.06, 1.969, 13.551], [8.424, 1.08, 11.125], [2.51, 1.465, 16.976], [2.377, 1.583, 15.183], [0.899, 3.631, 18.568], [4.38, 4.352, 18.585], [9.471, 9.144, 13.51], [0.796, 7.662, 16.703], [10.39, 5.108, 18.327], [1.353, 10.651, 17.382], [4.025, 7.553, 14.482], [9.712, 5.68, 13.189], [9.55, 6.027, 22.61], [8.867, 3.4, 12.208], [8.44, 9.188, 15.259], [5.49, 7.191, 16.173], [6.58, 8.919, 15.444], [2.1, 8.162, 19.029], [6.644, 1.738, 16.053], [2.236, 7.828, 15.548], [1.073, 3.978, 13.968], [1.016, 3.543, 20.531], [9.05, 9.73, 17.151], [7.263, 5.389, 12.255], [8.682, 7.336, 15.867], [6.428, 7.833, 17.994], [1.303, 3.056, 16.885], [9.256, 6.131, 17.124], [0.518, 8.978, 18.305], [10.127, 5.191, 15.751], [10.402, 9.133, 20.228], [3.556, 7.817, 16.785], [1.48, 6.52, 14.402], [2.351, 8.786, 21.939], [5.594, 1.564, 17.381], [1.76, 2.278, 13.349], [4.468, 5.911, 20.428], [4.548, 0.758, 12.474], [7.661, 8.599, 20.499], [7.793, 6.09, 20.728], [7.617, 9.181, 18.525], [5.98, 2.772, 18.748]]}, "run_times": ["melt and quench of 2 cells with the learned potential PET-MAD, 64 runs (186 atoms): 4,592 to 6,851 s each on 4 vCPUs (AMD EPYC).", "r²SCAN relaxation, 128 runs (186 atoms): 148 to 1,033 s each on 16 vCPUs (AMD EPYC, Intel Xeon).", "HSE06 single point, 4 runs (186 atoms): 611 to 1,264 s each on 16 vCPUs (AMD EPYC, Intel Xeon)."]}